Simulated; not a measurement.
{"formula": "LaY2Cu2Ga2", "space_group": "R-3m", "property": "Bader charges", "method": {"name": "r²SCAN, with Bader's analysis of the density", "program": "our DFT code", "known_error": "In our tests on over 100 crystals, our DFT code's and VASP's mean charges of an element differed by 0.01 e in the median, and by about 0.3 e at most, in perchlorates, where our DFT code's match a calculation with all the electrons."}, "notes": ["A Bader charge is not an oxidation state: in a salt it's usually smaller, and in an alloy it also counts how the atoms share the space.", "Our own script averages the atoms' charges, and gives any maximum of the density on a bond between two like atoms of a non-metal or metalloid to those atoms.", "Electrons between the atoms, as in an electride, count as an atom's unless the density has a maximum there."], "structure": {"cell": {"a": 4.417, "c": 28.221}, "sites": [["La", "3a", 0, 0, 0], ["Y", "6c", 0, 0, 0.1254], ["Cu", "6c", 0, 0, 0.407], ["Ga", "6c", 0, 0, 0.2572]], "relaxed_in": "r²SCAN", "starting_structure": "a calculated one from the Alexandria database"}, "values": {"mean_charges_e": {"La": 1.5, "Y": 1.38, "Cu": -0.84, "Ga": -1.29}, "mean_basin_volumes_Å3": {"La": 23.9, "Y": 19.5, "Cu": 21.1, "Ga": 26.9}}, "ground_state": {"method": "r²SCAN", "program": "our DFT code", "energy_above_hull_meV_per_atom": 72, "magnetic_order": "none"}, "run_times": {"this_property": ["Our DFT code, r²SCAN single point with Bader charges (7 atoms, 722 k-points): 14 s on 4 vCPUs (AMD EPYC)."]}}